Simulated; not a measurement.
{"title": "Selective deposition: a molecule's loss from a full layer of BuPO₃H₂ [butylphosphonic acid] on wurtzite CoO(0001) with 5.7 bridging OH per nm² (a model of cobalt's native oxide), by heat", "notation": "A star marks what is bound to the surface. Where an atom or a bond is called the face's, it may be the layer's.", "scope": "Only a few sorts of loss were searched, and “the by-product” is whatever leaves the layer. The molecule's going back as it came isn't among them. A step that takes a proton of the face's was tried only for a molecule with one nearby. No other isomer of what leaves was searched.", "series": [{"series": "Selective deposition: a molecule's loss from a layer of BuPO₃H₂ [butylphosphonic acid] on each surface, by heat", "what_changes": "the surface"}, {"series": "Selective deposition: a molecule's loss from a layer of each inhibitor on wurtzite CoO(0001) with 5.7 bridging OH per nm² (a model of cobalt's native oxide), by heat", "what_changes": "the inhibitor"}], "method": {"slab": "The slab was cut from the bulk crystal, with 3 bilayers, an OH across each pair of top Co, and H on half of its back's O, so that every Co is Co(II) with four bonds. The whole slab was relaxed, and its lowest bilayer then held. An anneal with a learned potential moved half of the OH to other pairs, which r²SCAN+rVV10 found lower. Its moments are opposed, in the lowest collinear order that a search found, and its lattice is kept hexagonal. It carries a layer of PC₄H₁₀O₃ and H from BuPO₃H₂, held by O–Co bonds (BuPO₃H₂ → PC₄H₁₀O₃* + H*), with 4 in the cell, or 2.8 per nm². Learned potentials proposed that packing, and it's full by our own criterion. For each sort of loss up to three molecules were tried, from the half that the potential finds better held (or the nearest pairs, for a disulfide), and the easiest is given. A weaker one may go sooner, and the last ones later. For this record DFT relaxed all but the 40 held atoms of the slab's 196 (Co₄₈P₄C₁₆H₆₀O₆₈), in a periodic cell of 12.74 by 12.74 Å at 120° (1.40 nm²) that is 30 Å high.", "dft": "Plane-wave PAW DFT in our DFT code, with a cutoff of 540 eV (around which the plane waves fade out), the Γ point alone, Gaussian smearing of 0.01 eV and a dipole correction. Each gas is one molecule in a box, at the same cutoff. Structures were converged on r²SCAN+rVV10's own forces, to 0.03 eV/Å unless a doubt says otherwise, by our optimiser, in which a learned potential only chooses the next point. Each energy is then a single point with a search for lower electronic states, magnetic ones included. That search keeps the slab's magnetic order. The values in HSE06-D3(BJ), optB88-vdW and rev-vdW-DF2 are such single points on r²SCAN+rVV10's structures, and not those methods' own minima or saddles. ωB97M-V was run only where r²SCAN+rVV10 gives the slab a gap of over 1.2 eV in all the states concerned.", "search_for_reactions": "The sorts of reaction were chosen by rule, from the molecule's groups and the face's sites. Each was searched with the potential PET-MAD (PET-MAD-S 1.6, learned from r²SCAN without spin), with D3(BJ) added, from many conformers at a few sites of each kind, by climbing from half-made bonds and by driving them. DFT followed the likeliest paths of the likeliest sorts, going by their tops and by how firmly their products are held. A product is its own path's, and a lower one may lie at another site. A saddle has a negative curvature in DFT, and was followed down on both sides. No barrier was searched for between the layer and a path's own start. A lower path, or another reaction altogether, may exist.", "warnings": "The optimiser's points go through the program's interface for dynamics, which can warn of a trajectory's energy whenever the search jumps to an unrelated structure. A real change of electronic state at a given structure shows against its single point, and is then listed as a doubt.", "states": "All of these are r²SCAN+rVV10's, unless a key names another method. An atom's number is its place in the cell, and a bonded neighbour is any atom within about 1.3 times the sum of the covalent radii, which at a saddle can be a mere contact. Energies count from the surface before the step, with any arriving gas far away. An imaginary wavenumber is from DFT's curvature along a direction that the optimiser's model gave, so its size is a lower limit. Atoms' moments are Hirshfeld's. A slab's gap and edges are those of the whole thin slab at its k-points, surface states and underside included, so they aren't the material's own. Where a molecule has no bound empty level, its LUMO is a state of its box. The dipole is the whole cell's, and is positive where its positive end is on top. Lists of vibrations hold the other atoms still, and so can give a smaller imaginary one. Positions are those of the molecule and the atoms that hold it, with the vacuum along +z."}, "known_errors": ["This method's transition states missed our check against measurements: r²SCAN+rVV10 put 18 of 19, mostly of small molecules on silicon and metals, lower against the gas than experiments do, and was off by 0.38 eV on average (76% of their mean size, or 3.7 decades in a rate at 250 °C), and rev-vdW-DF2 by 0.30 eV (59%). A second check judged r²SCAN+rVV10's mean errors by pass marks that we fixed beforehand. Its measurements are mostly of small molecules, and its desorptions mostly of weakly bound ones, near 200 K. The 55 free-energy barriers to desorption from metals were 22% off, mostly too high, which passes, but is no better than guessing one value for all (rev-vdW-DF2 was 30% off, mostly too low, and misses). Without Au and Ag r²SCAN+rVV10's error is 32%, which would miss. The 31 on bare oxides and graphite were 18% off, which passes (rev-vdW-DF2 was 29% off, and misses). The 20 prefactors of desorption were 1.5 decades off, mostly too high, which only just passes, but is no better than guessing one value for all. The 16 free-energy barriers to a first reaction on metals were 26% off, mostly too low, which misses (rev-vdW-DF2 was 26% off, mostly too low, and misses). The 14 free-energy barriers to a layer's decomposition on metals were 51% off, mostly too high, which misses, and is no better than guessing one value for all (rev-vdW-DF2 was 50% off, and misses). The worst was four times too high, in a perfect layer that left its fragments no free site, and 3 more layers gave no value. The 10 chances that a precursor reacts at a collision were 4.2 decades off, too high in 8, which misses, and is no better than guessing one value for all (rev-vdW-DF2 was 4.0 decades off, too high in 8, and misses). About half of those references are our estimates from the dose that saturates a face, whereas the calculation is for its best site. The 12 chances that H₂ or CH₄ reacts at a collision with a metal were 1.6 decades off, too high in 12, which passes (rev-vdW-DF2 was 1.0 decades off, too high in 10, and passes). The 43 full layers' densities were 27% off, which misses. On metals the outcome was right for 42 of 43 molecules that react on heating, and 18 of 27 that leave whole, which misses. Another 5 of its slowest cases hadn't ended. No rate was checked for a precursor of Mo, Ru or Hf, on a native oxide, or for any precursor on a layer.", "Four cases with cobalt's spin, three of them on its oxide, were repeated in VASP as r²SCAN+rVV10 single points. Of their 14 energies, 12 agree within 0.03 eV (by 1% of their mean size, on average). The other two are 0.4 and 1.1 eV higher in VASP (32% and 24%), which kept another spin in the first, and probably another electronic state in the second. Two repeats on the metal didn't finish.", "Outside the rates, energies are electronic ones, extrapolated to no smearing, with no zero-point, thermal or entropy terms and no spin–orbit coupling. They hold for this slab and coverage, and the slab's size wasn't varied for this case.", "The layer is one small, perfect patch, and its neighbours' rearranging adds noise to every energy. A molecule beside a gap, a step or an earlier loss may go much sooner. One that has made further bonds to the face or to its neighbours, which this layer leaves out, may go much later.", "These are calculated steps on ideal slabs, and no forecast of whether or where a film grows, even where the methods agree. A rule that we built on such steps called 22 of 50 published cases of selective deposition rightly (44%), where always saying “no selectivity” gets 25.", "On the cobalt oxide, rev-vdW-DF2 and optB88-vdW nearly close the slab's gap (to 0.1 and 0.2 eV, against 0.9 in r²SCAN+rVV10 and 2.6 in HSE06-D3(BJ)), so their values there deserve less trust. For two layers' loss by heat they put the products 0.4 to 1.1 eV (18 to 36%) below r²SCAN+rVV10's, where HSE06-D3(BJ) put them 0.3 eV above."], "doubts": ["A real native oxide is disordered, has the metal beneath it, and is closer to Co(OH)₂ and rock-salt CoO, whose Co has six bonds. Wurtzite stands in for those because a rock-salt slab had several orbital states within about 0.1 eV, between which repeated runs differed. No Hubbard U is applied to Co.", "Some of these results are doubtful; see the notes after them."], "reactions": [{"sort": "loss of its tail with a proton of the face's", "equation": "C₄H₉O₃P* + H* → C₄H₁₀ + O₃P*", "reacting_bonds": {"where_the_path's_search_began": "with the proton of an OH₂ bonded to one Co, for the second molecule that was tried", "bonds_to_form": ["H157–C143"], "bonds_to_break": ["P144–C143", "O119–H157"], "pairs_that_the_search_drew_together": ["P144–O119"]}, "outcome": "One saddle was found on the path.", "doubts": ["Some of these results are doubtful; see the notes after them."], "values": [{"quantity": "energy of the highest saddle, from the surface before it", "eV": {"r²SCAN+rVV10": 2.83, "HSE06-D3(BJ)": 3.08, "optB88-vdW": 2.81, "rev-vdW-DF2": 2.81}, "agreement": "The slab's 4 methods with dispersion agree on the sign, and span 0.27 eV, or 10% of r²SCAN+rVV10's value."}, {"quantity": "reaction energy with all the products on the surface, from the surface before it", "eV": {"r²SCAN+rVV10": 1.95, "HSE06-D3(BJ)": 3.61, "optB88-vdW": 1.23, "rev-vdW-DF2": 1.23}, "agreement": "The slab's 4 methods with dispersion agree on the sign, and span 2.38 eV, or 122% of r²SCAN+rVV10's value."}, {"quantity": "reaction energy with the by-product in the gas, from the surface before it", "eV": {"r²SCAN+rVV10": 2.42, "HSE06-D3(BJ)": 4.14, "optB88-vdW": 1.87, "rev-vdW-DF2": 1.68}, "agreement": "The slab's 4 methods with dispersion agree on the sign, and span 2.46 eV, or 102% of r²SCAN+rVV10's value."}, {"quantity": "desorption energy of the by-product, which includes the surface's relaxation afterwards, with no barrier searched for", "eV": {"r²SCAN+rVV10": 0.47, "HSE06-D3(BJ)": 0.53, "optB88-vdW": 0.64, "rev-vdW-DF2": 0.44}, "agreement": "The slab's 4 methods with dispersion agree on the sign, and span 0.20 eV, or 43% of r²SCAN+rVV10's value."}], "notes": ["HSE06-D3(BJ)'s values are less sure, since the program warned of the path's end and the surface after the step (lost charge order, gap may close)."], "states": [{"state": "the path's start", "is": "a minimum", "energy_eV": 0.22, "lengths_Å": {"H157–C143": 3.1, "P144–C143": 1.8, "O119–H157": 0.96, "P144–O119": 3.47}, "other_bonds_since_the_reactants": "Co91–O183 and Co92–O184 formed, and Co91–O184 and Co92–O119 parted"}, {"state": "the saddle", "is": "a saddle", "energy_eV": 2.83, "lengths_Å": {"H157–C143": 1.19, "P144–C143": 2.19, "O119–H157": 1.66, "P144–O119": 3.2}, "angles_deg": {"P144–C143–H157": 62, "O119–H157–C143": 148}, "imaginary_wavenumber_per_cm": 314, "bonded_neighbours_Å": {"O119": "H120 0.97, H195 1.01", "C143": "H155 1.10, H156 1.10, H157 1.19, C142 1.52, P144 2.19", "P144": "O147 1.50, O146 1.50, O145 1.51, C143 2.19", "H157": "C143 1.19"}, "bader_charges_e": {"O119": -1.21, "C143": -0.35, "P144": 3.54, "H157": 0.27}, "moments_muB": {"cell": 0.0, "Co87": -2.61, "Co86": 2.59, "Co82": -2.57, "Co93": 2.56}, "gap_eV": {"r²SCAN+rVV10": 0.96, "HSE06-D3(BJ)": 2.67}, "dipole_e_Å": -0.45, "other_bonds_since_the_reactants": "Co91–O183, Co92–O184 and O119–H195 formed, and Co91–O184, Co92–O119 and O185–H195 parted"}, {"state": "the path's end", "is": "a minimum", "energy_eV": 1.95, "lengths_Å": {"H157–C143": 1.09, "P144–C143": 3.81, "O119–H157": 3.3, "P144–O119": 4.0}, "bonded_neighbours_Å": {"O119": "H120 0.96, H195 1.00", "C143": "H155 1.09, H157 1.09, H156 1.09, C142 1.52", "P144": "O145 1.49, O146 1.55, O147 1.55, Co81 2.19", "H157": "C143 1.09"}, "bader_charges_e": {"O119": -1.23, "C143": 0.03, "P144": 3.11, "H157": 0.02}, "moments_muB": {"cell": 0.0, "Co93": 2.66, "Co86": 2.65, "Co87": -2.6, "Co82": -2.58}, "gap_eV": {"r²SCAN+rVV10": 0.07, "HSE06-D3(BJ)": 1.29}, "dipole_e_Å": -1.06, "other_bonds_since_the_reactants": "Co81–P144, Co91–O183, Co92–O184 and O119–H195 formed, and Co81–O145, Co91–O184, Co92–O119 and O185–H195 parted"}, {"state": "the surface after the step", "is": "a minimum", "lengths_Å": {"P144–O119": 3.76}, "bonded_neighbours_Å": {"O119": "H120 0.96, H195 0.99", "P144": "O145 1.49, O146 1.55, O147 1.55, Co81 2.19"}, "bader_charges_e": {"O119": -1.22, "P144": 3.1}, "moments_muB": {"cell": 0.0, "Co93": 2.65, "Co86": 2.65, "Co87": -2.6, "Co82": -2.58}, "gap_eV": {"r²SCAN+rVV10": 0.07, "HSE06-D3(BJ)": 0.33}, "band_edges_from_the_vacuum_eV": {"HSE06-D3(BJ)": {"highest_filled": -5.78, "lowest_empty": -5.45}}, "dipole_e_Å": -1.08, "other_bonds_since_the_reactants": "Co81–P144, Co91–O183, Co92–O184 and O119–H195 formed, and Co81–O145, Co91–O184, Co92–O119 and O185–H195 parted"}, {"state": "the leaving gas", "is": "a molecule of C₄H₁₀", "lengths_Å": {"H157–C143": 1.09}, "bonded_neighbours_Å": {"C143": "H157 1.09, H155 1.09, H156 1.09, C142 1.52", "H157": "C143 1.09"}, "bader_charges_e": {"C143": 0.05, "H157": -0.02}, "homo_lumo_gap_eV": {"r²SCAN+rVV10": 7.79, "HSE06-D3(BJ)": 8.18}}], "vibrations_at_its_top": {"method": "r²SCAN+rVV10, harmonic, with imaginary wavenumbers written as negative", "moving_atoms": "C4H12O2P", "zero_point_energy_less_the_reactants_eV": -0.13, "wavenumbers_per_cm": [3764, 3102, 3090, 3062, 3033, 3026, 3021, 3013, 3002, 2995, 2907, 2071, 1657, 1501, 1494, 1487, 1480, 1475, 1400, 1381, 1334, 1330, 1308, 1251, 1211, 1158, 1090, 1078, 1045, 1015, 987, 940, 908, 873, 821, 809, 783, 737, 629, 544, 519, 442, 397, 371, 341, 285, 278, 250, 208, 173, 143, 136, 112, 85, 61, 27, -321]}, "positions_Å": {"the saddle": "O119 2.84 11.60 17.02; H120 2.62 12.06 16.20; C140 6.19 13.94 20.31; C141 6.48 12.85 19.28; C142 5.54 12.94 18.09; C143 5.58 11.70 17.21; P144 5.33 11.98 15.05; O145 6.58 12.79 14.80; O146 5.37 10.54 14.61; O147 4.05 12.72 14.83; H148 6.27 14.93 19.87; H149 5.17 13.83 20.70; H150 6.87 13.88 21.16; H151 6.37 11.87 19.75; H152 7.52 12.92 18.94; H153 4.51 13.07 18.44; H154 5.77 13.83 17.49; H155 6.56 11.52 16.76; H156 5.38 10.76 17.74; H157 4.48 11.66 16.75; H195 2.84 10.62 16.77", "the surface after the step": "Co81 6.38 12.81 12.47; O119 2.55 11.99 16.40; H120 3.45 12.34 16.46; P144 5.79 12.46 14.56; O145 6.75 12.90 15.62; O146 5.42 10.96 14.53; O147 4.55 13.37 14.38; H195 2.68 11.02 16.25"}, "notes_on_the_results": {"doubts": ["By the path's start, Co91–O183 formed too. The energies include that.", "By the saddle, Co92–O184 formed, and Co91–O184 parted too. The energies include that.", "By the path's end, O185–H195 parted too. The energies include that."]}}], "rates": {"about": "Rates are by transition-state theory, from each named method's energies on r²SCAN+rVV10's structures, with a value for each temperature. The spread is the range of the methods' logarithms. rev-vdW-DF2 and optB88-vdW are close kin, so their agreement shows little. Gases are ideal, with their translation, rigid rotation, symmetry number and spin. Calculated vibrations are r²SCAN+rVV10's harmonic ones, of the whole molecule and of the surface's light atoms that it engages. A small imaginary one counts as real, and any under 50 cm⁻¹ is raised to that. Every site is taken to cover 0.2 nm², to match the calculated one, to ignore its neighbours and to trap each molecule that strikes it while it's empty. Desorption follows from that by detailed balance. “At once” marks a constant over kT/h, about 10¹³ s⁻¹, where this theory fails and no spread is given. A reaction's rate is how fast an unreacted site is converted for good, if that were its only reaction. A layer's group that leaves as a molecule counts as lost only once it's in the gas. Tunnelling, other conformers and a weakly bound molecule's free gliding are left out, so the spread isn't the whole error. These are single steps on an ideal face, and not rates of growth.", "celsius": [150, 250, 350, 450], "reactions": [{"equation": "C₄H₉O₃P* + H* → C₄H₁₀ + O₃P*", "vibrations": "calculated", "over_its_transition_state": {"log10_prefactor_per_second_at_250_C": 13.9, "arrhenius_activation_energy_eV_at_250_C": {"r²SCAN+rVV10": 2.76, "rev-vdW-DF2": 2.74, "optB88-vdW": 2.74, "HSE06-D3(BJ)": 3.01}, "log10_rate_constant_per_second": {"r²SCAN+rVV10": [-18.9, -12.7, -8.4, -5.3], "rev-vdW-DF2": [-18.7, -12.5, -8.3, -5.2], "optB88-vdW": [-18.7, -12.5, -8.2, -5.2], "HSE06-D3(BJ)": [-21.9, -15.1, -10.4, -7.0], "spread": [3.2, 2.6, 2.2, 1.8]}}, "log10_reverse_rate_constant_per_second": {"r²SCAN+rVV10": [1.8, 3.6, 4.8, 5.7], "rev-vdW-DF2": [-6.6, -3.2, -0.9, 0.8], "optB88-vdW": [-6.6, -3.1, -0.8, 0.8], "HSE06-D3(BJ)": ["at once", "at once", "at once", "at once"]}, "desorption_of_its_by_product": {"log10_prefactor_per_second_at_250_C": 16.1, "arrhenius_activation_energy_eV_at_250_C": {"r²SCAN+rVV10": 0.36, "rev-vdW-DF2": 0.34, "optB88-vdW": 0.53, "HSE06-D3(BJ)": 0.43}, "log10_rate_constant_per_second": {"r²SCAN+rVV10": [11.8, 12.6, "at once", "at once"], "rev-vdW-DF2": [12.1, 12.9, "at once", "at once"], "optB88-vdW": [9.7, 11.0, 11.8, 12.4], "HSE06-D3(BJ)": [11.0, 12.0, 12.7, 13.1], "spread": [2.4, 1.9, null, null]}}, "log10_rate_per_site_per_second": {"r²SCAN+rVV10": [-18.9, -12.7, -8.4, -5.3], "rev-vdW-DF2": [-18.7, -12.5, -8.3, -5.2], "optB88-vdW": [-18.7, -12.5, -8.2, -5.2], "HSE06-D3(BJ)": [-29.4, -20.2, -14.1, -9.7], "spread": [10.7, 7.7, 5.9, 4.5]}}]}, "notes_on_the_results": {"doubts": ["The layer is crowded, in that its weakest molecule gains 0.6 eV less than a lone one in r²SCAN+rVV10. Any one molecule's loss can relieve that, so a fast loss may only thin the layer."]}, "run_times": ["r²SCAN+rVV10 relaxation in our DFT code, with the learned potential PET-MAD, given Zn for Co, choosing the steps, 3 runs (182 to 196 atoms): 953 to 1,620 s each on 16 vCPUs (AMD EPYC).", "r²SCAN+rVV10 single point in our DFT code, with a search for lower electronic states, 6 runs (182 to 196 atoms): 776 to 1,880 s each on 16 vCPUs (AMD EPYC, Intel Xeon).", "search for the step's paths with the learned potential PET-MAD and D3(BJ) (196 atoms): 4,068 s on 32 vCPUs (Intel Xeon).", "r²SCAN+rVV10 search for saddles and their ends in our DFT code, with the learned potential PET-MAD, given Zn for Co, choosing the steps (196 atoms): 9,063 s on 16 vCPUs (AMD EPYC).", "r²SCAN+rVV10 relaxation of a molecule in our DFT code, with the learned potential PET-MAD choosing the steps (14 atoms): 58 s on 8 vCPUs (Intel Xeon).", "r²SCAN+rVV10 single point of a molecule in our DFT code, with a search for lower electronic states (14 atoms): 71 s on 8 vCPUs (Intel Xeon).", "rev-vdW-DF2 single point of a molecule in our DFT code, with a search for lower electronic states (14 atoms): 19 s on 8 vCPUs (Intel Xeon).", "optB88-vdW single point of a molecule in our DFT code, with a search for lower electronic states (14 atoms): 35 s on 8 vCPUs (Intel Xeon).", "HSE06-D3(BJ) single point of a molecule in our DFT code, with a search for lower electronic states (14 atoms): 47 s on 8 vCPUs (Intel Xeon).", "rev-vdW-DF2 single point in our DFT code, with a search for lower electronic states (196 atoms): 653 s on 16 vCPUs (Intel Xeon).", "optB88-vdW single point in our DFT code, with a search for lower electronic states (196 atoms): 350 s on 16 vCPUs (AMD EPYC).", "HSE06-D3(BJ) single point in our DFT code, with a search for lower electronic states (196 atoms): 4,479 s on 16 vCPUs (Intel Xeon).", "rev-vdW-DF2 single points on 3 structures in our DFT code, with a search for lower electronic states (196 atoms): 1,729 s on 16 vCPUs (AMD EPYC).", "optB88-vdW single points on 3 structures in our DFT code, with a search for lower electronic states (196 atoms): 2,064 s on 16 vCPUs (Intel Xeon).", "HSE06-D3(BJ) single points on 3 structures in our DFT code, with a search for lower electronic states (196 atoms): 26,905 s on 16 vCPUs (Intel Xeon).", "r²SCAN+rVV10 force constants by finite differences in our DFT code, 7 runs (182 to 196 atoms): 6,488 to 10,642 s each on 16 vCPUs (Intel Xeon).", "r²SCAN+rVV10 force constants by finite differences in our DFT code (14 atoms): 1,158 s on 8 vCPUs (Intel Xeon)."]}